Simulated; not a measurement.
{"formula": "CrRh5Pt6", "space_group": "Immm", "property": "magnetic ground state among collinear orders", "method": {"name": "r²SCAN", "program": "dft", "known_error": "On metals of V to Ni other than oxides and halides in our tests, it told rightly whether a magnet has a net moment or is an antiferromagnet in 82 of 96, made strong magnets' net moments 14% too large on average, and gave moments to 13 of 22 that have no magnetic order. Its competing phases and elements may have used any of our builds. Put on one zero, their energies agreed within 0.13 meV per atom in nine of ten, but about one magnetic run in fifty ended in another state."}, "notes": ["The moments are spins alone, and a site's is that within a sphere whose radius is about 0.4 of its atom's shortest bond.", "A label such as Rh1 counts that element's sites, in the structure's order.", "The values with spin–orbit coupling rest on a further run, with no atom moved and the spins started along c. All the others leave it out.", "Moments that are too large can reverse the polarisation's sign, as they do in iron.", "r²SCAN puts the magnetic metals Cr, Fe and Co too low in energy beside many of their compounds, so one that has been made can seem unstable, most of all where that element is among its competing phases.", "In our tests r²SCAN made most magnetic metals' net moments too large, a few by over half. A weak moment can be several times too large, and even a large one may not be real.", "The magnetic orders were compared without spin–orbit coupling, which is strong on Rh, and can change which is lowest."], "caution": "Some of these results are doubtful; see the notes after them.", "structure": {"cell": {"a": 3.861, "b": 7.773, "c": 11.593}, "sites": [["Cr", "2a", 0, 0, 0], ["Rh", "2d", 0.5, 0, 0.5], ["Rh", "4i", 0, 0, 0.3359], ["Rh", "4j", 0.5, 0, 0.1651], ["Pt", "4h", 0, 0.2543, 0.5], ["Pt", "8l", 0, 0.2478, 0.1664]], "relaxed_in": "r²SCAN", "starting_structure": "a calculated one from the Alexandria database"}, "values": {"magnetic_order": "ferrimagnetic", "kind_of_order_is_decided_in_this_method": true, "net_moment_μB_per_formula_unit": 0.93, "magnetisation_T": 0.062, "site_moments_μB": {"Cr": -2.95, "Rh1": 0.76, "Rh2": 0.4, "Rh3": 0.57, "Pt1": 0.26, "Pt2": 0.24}, "spin_polarisation_at_fermi_level_percent": -9, "with_spin_orbit": {"sizes_of_spin_moments_μB": {"Cr": 2.93, "Rh": {"from": 0.29, "to": 0.54}, "Pt": 0.16}, "net_spin_moment_μB_per_formula_unit": 0.27}, "without_it_on_the_same_k_points": {"sizes_of_spin_moments_μB": {"Cr": 2.95, "Rh": {"from": 0.35, "to": 0.69}, "Pt": 0.21}, "net_spin_moment_μB_per_formula_unit": 0.43}, "list_of_orders": [{"order": "parallel spins on Cr with Rh1 and Rh3 opposed", "energy_meV_per_magnetic_atom": 0}, {"order": "spins opposed in none of the Cr–Cr pairs at 3.86 Å and all at 7.25 Å", "energy_meV_per_magnetic_atom": 34}, {"order": "spins opposed in none of the Cr–Cr pairs at 3.86 Å and 1/4 at 7.25 Å", "energy_meV_per_magnetic_atom": 60}, {"order": "spins opposed in none of the Cr–Cr pairs at 3.86 Å and half at 7.25 Å", "energy_meV_per_magnetic_atom": 108}, {"order": "spins opposed in all of the Cr–Cr pairs at 3.86 Å and half at 7.25 Å", "energy_meV_per_magnetic_atom": 121}]}, "ground_state": {"method": "r²SCAN", "program": "dft", "energy_above_hull_meV_per_atom": 17}, "notes_on_the_results": {"notes": ["By their coarse meshes of k-points, the list's energies can be several meV off.", "The polarisation is averaged over about 0.1 eV, and is negative since it favours the minority spin.", "This is the lowest state found from seven collinear starts. The list's distances and energies, per Cr, are from rougher runs with fewer k-points, on the structure relaxed from parallel spins. With the two compared states relaxed and with the full k-points, the best other state whose large spins aren't parallel lies 27 meV per Cr higher. The list leaves out the state without moments, which lies at +883."]}}